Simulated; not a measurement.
{"series": "Ru(chd)(CO)3* → Ru(chd)(CO)2* + CO* (chd is 1,3-cyclohexadiene, C6H8) on Ru(0001)", "what_changes": "the layer that covers the face", "about": "These values are gathered from the members' own records, and the series may have further members that aren't given here. A pair of members is compared in the methods that have both. The methods disagree on it if two put it in opposite orders, each by more than any stated margin, and it's otherwise too close to tell if one is within that margin. Signs are counted likewise. A percentage is null where the mean size is within the margin. Agreement between methods doesn't show that they're right.", "quantities": [{"quantity": "the top above the free molecule, in eV", "methods_and_checks": ["Plane-wave PAW DFT. rev-vdW-DF2 made the structures and vibrations, from starts that learned potentials proposed, and r²SCAN+rVV10, optB88-vdW and RPBE are single points on those structures. optB88-vdW is close kin to rev-vdW-DF2, so their agreement shows little. RPBE has no dispersion, so it binds large fragments too weakly, to the slab and to each other. A star marks what is adsorbed. Energies are electronic, with no zero-point energy unless they say so. PET-MAD ran with D3 dispersion. A covered cell keeps its whole layer, and no barrier to getting through that is counted. Against 15 barriers of small molecules on Ru, Rh, Ir and NiAl, derived from measurements (three are those of functionals that match molecular beams, one of them RPBE), the mean absolute error was 0.41 eV (46% of the mean size) in rev-vdW-DF2, 0.50 (55%) in r²SCAN+rVV10, 0.35 (39%) in optB88-vdW and 0.16 (18%) in RPBE. On average rev-vdW-DF2 put the 7 from the gas 0.56 eV (77%) too low, the 5 splittings on the surface 0.29 eV (31%) too low and the 3 recombinations 0.28 eV (22%) too high. In rev-vdW-DF2, 29 differences between them of over 0.2 eV (0.87 on average) were 58% off, and 86% had the right sign. So rev-vdW-DF2 missed our pass mark (0.2 eV and 25%, with differences under 50% off and 85% right in sign). RPBE met it. Trends between faces are barely tested. No measured case had a halogen, a precursor or a large ligand, or was on Mo or a silicide. That check is of clean faces. Among spectators only two values were checked, water's binding among O on Ru and CO's barrier to burning among O on Rh (with 0.44 of a layer, against the measured 0.5), and the mean absolute error was 0.18 eV (20% of the mean size) in rev-vdW-DF2, 0.33 (37%) in r²SCAN+rVV10, 0.18 (21%) in optB88-vdW and 0.27 (30%) in RPBE. These are too few for a pass."], "members": [{"member": "none", "rev-vdW-DF2": -3.53, "r²SCAN+rVV10": -4.16, "optB88-vdW": -3.34, "RPBE": -1.05}, {"member": "chd*, 2 in the cell, or 1.3 a nm² (chd is 1,3-cyclohexadiene, C6H8)", "note": "Its own record lists doubts.", "r²SCAN+rVV10": -3.79, "optB88-vdW": -3.22, "RPBE": -0.63}, {"member": "CO*, 6 in the cell, or 3.8 a nm²", "rev-vdW-DF2": -3.64, "r²SCAN+rVV10": -4.27, "optB88-vdW": -3.46, "RPBE": -0.74}, {"member": "NH*, 6 in the cell, or 3.8 a nm²", "rev-vdW-DF2": -3.17, "r²SCAN+rVV10": -3.72, "optB88-vdW": -2.95, "RPBE": -0.53}, {"member": "O*, 8 in the cell, or 5.0 a nm²", "rev-vdW-DF2": -2.8, "optB88-vdW": -2.6, "RPBE": -0.22}, {"member": "CO*, 12 in the cell, or 7.5 a nm²", "rev-vdW-DF2": -3.18, "r²SCAN+rVV10": -3.69, "optB88-vdW": -2.86, "RPBE": 0.87}, {"member": "H*, 12 in the cell, or 7.5 a nm²", "rev-vdW-DF2": -3.39, "r²SCAN+rVV10": -4.01, "optB88-vdW": -3.2, "RPBE": -0.83}, {"member": "NH*, 12 in the cell, or 7.5 a nm²", "note": "Its own record lists doubts. ", "rev-vdW-DF2": -2.92, "r²SCAN+rVV10": -3.64, "optB88-vdW": -2.7, "RPBE": 0.08}, {"member": "O*, 12 in the cell, or 7.5 a nm²", "rev-vdW-DF2": -2.19, "r²SCAN+rVV10": -2.73, "optB88-vdW": -2.01, "RPBE": 0.44}, {"member": "H*, 16 in the cell, or 10.1 a nm²", "note": "In DFT a rough band between a minimum of the reactants and one of the products showed no saddle above both, so the top is the highest minimum on it. Its own record lists doubts.", "rev-vdW-DF2": -3.03, "r²SCAN+rVV10": -3.62, "optB88-vdW": -2.91, "RPBE": -0.52}]}]}